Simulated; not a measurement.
{"formula": "Ru2Sb3Te", "space_group": "Pm", "property": "orbital make-up of the electronic states", "method": {"name": "r²SCAN, with Löwdin's projections of the states", "program": "our DFT code", "known_error": "In our tests on 61 crystals, our DFT code and VASP agreed within 0.05 eV on a centre and 1 point on a share nine times in ten, but another choice of orbitals often changes a share by 10 to 60% of itself, and typically moves a centre by 0.1 eV, or by 0.3 for an early metal's d and 0.7 for a metal's p."}, "notes": ["Our DFT code projects the states on free atoms' orbitals, made orthogonal by Löwdin's method, and our own script averages over energy, so counts and shares are approximate.", "A shell's centre is the mean energy of the middle 80% of its filled states, over all its element's atoms, and its marks are the means around their 10% and 90% points. Its count includes its share of the bonds, so a formally empty shell has one too.", "Energies are from the Fermi level, and states are counted down to −12 eV, or −17 for Sb 5s, Sb 5p, Te 5s and Te 5p. A shell may have gaps between its marks, so its centre is a mean and needn't be a level. Weight in a distant band can pull a mark far out, and the centre too.", "Densities of states are of both spins, and are converged to about 5%, except beside narrow peaks and in dips. Those at the Fermi level are averaged over about 0.1 eV, so beside a steep edge they take in its tail.", "The rest of the states lies in shells that aren't named, such as most elements' outer s, or in no orbital, as between the atoms. Most metals' empty p shells aren't projected on, so their neighbours' counts and shares take in part of that weight.", "These states are calculated without spin–orbit coupling, which would split Sb 5p and Te 5p.", "The remaining notes are on the crystal's structure and ground state.", "The magnetic orders were compared without spin–orbit coupling, which is strong on Ru, and can change which is lowest.", "r²SCAN can give a metal moments that are too large, or that the real one lacks, and can choose the wrong order."], "caution": "The crystal's structure or ground state is in some doubt; see the notes after the results.", "values": {"filled_shells": {"Ru 4d": {"electrons_per_atom": 7.5, "centre_eV": -2.51, "lower_mark_eV": -5.0, "upper_mark_eV": -1.0}, "Sb 5s": {"electrons_per_atom": 1.6, "centre_eV": -9.62, "lower_mark_eV": -11.5, "upper_mark_eV": -5.4}, "Sb 5p": {"electrons_per_atom": 3.2, "centre_eV": -3.4, "lower_mark_eV": -6.9, "upper_mark_eV": -1.1}, "Te 5s": {"electrons_per_atom": 1.8, "centre_eV": -12.31, "lower_mark_eV": -13.4, "upper_mark_eV": -7.7}, "Te 5p": {"electrons_per_atom": 4.0, "centre_eV": -4.17, "lower_mark_eV": -6.6, "upper_mark_eV": -1.6}}, "states_at_the_fermi_level_per_eV_per_atom": 0.19, "mean_states_per_eV_per_atom_in_ranges_from_the_fermi_level": {"−1.5 to 0 eV": 0.6, "−0.3 to 0 eV": 0.24, "0 to 0.3 eV": 0.19, "0 to 1.5 eV": 0.36}, "shares_at_the_fermi_level_percent": {"Ru 4d": 52, "Sb 5p": 29, "Te 5p": 12, "Sb 5s": 3, "Te 5s": 1, "the rest": 3}, "states_at_the_fermi_level_per_eV_per_atom_of_its_element": {"Ru 4d": 0.3, "Sb 5s": 0.011, "Sb 5p": 0.11, "Te 5s": 0.013, "Te 5p": 0.14}}, "structure": {"cell": {"a": 5.854, "b": 3.392, "c": 6.666, "beta": 90.49}, "sites": [["Ru", "1a", 0, 0, 0], ["Ru", "1b", 0.4957, 0.5, 0.4971], ["Sb", "1a", 0.1851, 0, 0.6374], ["Sb", "1a", 0.8096, 0, 0.359], ["Sb", "1b", 0.6944, 0.5, 0.8491], ["Te", "1b", 0.3113, 0.5, 0.134]], "relaxed_in": "r²SCAN", "starting_structure": "a calculated one from the Open Quantum Materials Database"}, "ground_state": {"method": "r²SCAN", "program": "our DFT code", "energy_above_hull_meV_per_atom": 58, "magnetic_order": "antiferromagnetic", "kind_of_order_is_decided_in_this_method": false}, "notes_on_the_results": {"notes": ["Within 1.5 eV of the Fermi level the density of states, per eV and atom and averaged over about 0.1 eV, is highest (1.14) at the lower end of that range. Within 1.5 eV of the Fermi level it is lowest (0.19) at +0.05 eV.", "The remaining notes are on the crystal's structure and ground state.", "The magnetic order is undecided, since the lowest states are too close to rank with confidence."]}, "run_times": {"this_property": ["Our DFT code, r²SCAN single point with density of states (12 atoms, 198 k-points, 1,140-point k-mesh for the density of states, spin-polarised): 2.4 min on 16 vCPUs (AMD EPYC)."]}}